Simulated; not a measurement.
{"formula": "Y4Ir3Ge", "space_group": "Pmm2", "property": "orbital make-up of the electronic states", "method": {"name": "r²SCAN, with Löwdin's projections of the states", "program": "our DFT code", "known_error": "In our tests on 61 crystals, our DFT code and VASP agreed within 0.05 eV on a centre and 1 point on a share nine times in ten, but another choice of orbitals often changes a share by 10 to 60% of itself, and typically moves a centre by 0.1 eV, or by 0.3 for an early metal's d and 0.7 for a metal's p."}, "notes": ["Our DFT code projects the states on free atoms' orbitals, made orthogonal by Löwdin's method, and our own script averages over energy, so counts and shares are approximate.", "A shell's centre is the mean energy of the middle 80% of its filled states, over all its element's atoms, and its marks are the means around their 10% and 90% points. Its count includes its share of the bonds, so a formally empty shell has one too.", "Energies are from the Fermi level, and states are counted down to −12 eV, or −17 for Y 4d, Ge 4s and Ge 4p. A shell may have gaps between its marks, so its centre is a mean and needn't be a level. Weight in a distant band can pull a mark far out, and the centre too.", "Densities of states are of both spins, and are converged to about 5%, except beside narrow peaks and in dips. Those at the Fermi level are averaged over about 0.1 eV, so beside a steep edge they take in its tail.", "The rest of the states lies in shells that aren't named, such as most elements' outer s, or in no orbital, as between the atoms. Most metals' empty p shells aren't projected on, so their neighbours' counts and shares take in part of that weight.", "The d shell of Y is wide enough to take in part of the neighbours' states, so its weight in the filled states and at the Fermi level can be too high.", "These states are calculated without spin–orbit coupling, which would split Ir 5d."], "values": {"filled_shells": {"Y 4d": {"electrons_per_atom": 2.0, "centre_eV": -2.24, "lower_mark_eV": -4.7, "upper_mark_eV": -0.4}, "Ir 5d": {"electrons_per_atom": 8.2, "centre_eV": -2.36, "lower_mark_eV": -3.8, "upper_mark_eV": -0.8}, "Ge 4s": {"electrons_per_atom": 1.4, "centre_eV": -8.95, "lower_mark_eV": -9.6, "upper_mark_eV": -5.4}, "Ge 4p": {"electrons_per_atom": 3.1, "centre_eV": -2.7, "lower_mark_eV": -4.6, "upper_mark_eV": -0.4}}, "states_at_the_fermi_level_per_eV_per_atom": 0.49, "mean_states_per_eV_per_atom_in_ranges_from_the_fermi_level": {"−1.5 to 0 eV": 0.99, "−0.3 to 0 eV": 0.52, "0 to 0.3 eV": 0.48, "0 to 1.5 eV": 0.62}, "shares_at_the_fermi_level_percent": {"Y 4d": 40, "Ir 5d": 27, "Ge 4p": 19, "the rest": 13}, "states_at_the_fermi_level_per_eV_per_atom_of_its_element": {"Y 4d": 0.39, "Ir 5d": 0.35, "Ge 4s": 0.015, "Ge 4p": 0.74}}, "structure": {"cell": {"a": 3.972, "b": 4.168, "c": 10.572}, "sites": [["Y", "1a", 0, 0, 0], ["Y", "1b", 0, 0.5, 0.2929], ["Y", "1c", 0.5, 0, 0.5005], ["Y", "1d", 0.5, 0.5, 0.7811], ["Ir", "1a", 0, 0, 0.7274], ["Ir", "1b", 0, 0.5, 0.5673], ["Ir", "1c", 0.5, 0, 0.215], ["Ge", "1d", 0.5, 0.5, 0.073]], "relaxed_in": "r²SCAN", "starting_structure": "a calculated one from the Alexandria database"}, "ground_state": {"method": "r²SCAN", "program": "our DFT code", "energy_above_hull_meV_per_atom": 42, "magnetic_order": "none"}, "notes_on_the_results": {"notes": ["Within 1.5 eV of the Fermi level the density of states, per eV and atom and averaged over about 0.1 eV, is highest (1.46) at −1.20 eV. It stays above half of that from −1.83 to −0.33 eV, which reaches beyond those 1.5 eV. Within 1.5 eV of the Fermi level it is lowest (0.45) at +0.15 eV."]}, "run_times": {"this_property": ["Our DFT code, r²SCAN single point with density of states (8 atoms, 324 k-points, 1,904-point k-mesh for the density of states): 39 s on 16 vCPUs (AMD EPYC)."]}}